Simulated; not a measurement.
{"series": "Wet etching by HF, with 6 further water molecules: Si–SiH₃, with H or SiH₃ on the centre", "what_changes": "the number of SiH₃ groups on the centre", "about": "These values are gathered from the members' own records, and the series may have further members that aren't given here. A pair of members is compared in the methods that have both. The methods disagree on it if two put it in opposite orders, each by more than any stated margin, and it's otherwise too close to tell if one is within that margin. Signs are counted likewise. A percentage is null where the mean size is within the margin. Agreement between methods doesn't show that they're right.", "quantities": [{"quantity": "the free-energy barrier at 25 °C, in kJ/mol, as the largest rise from the separate reactants, their complex or an intermediate", "methods_and_checks": ["Each cluster is a free molecule, whose name gives the bond that breaks after a dash, or as atoms 1 and 2 of its SMILES, and one step's rate isn't a film's etch rate. The functionals' values are def2-TZVPD single points by PySCF 2.15.1, in SMD water unless another continuum is named, on B3LYP-D4's structures, which a learned potential proposed, and with B3LYP-D4's vibrations. Any CCSD(T) is Psi4 1.11's DLPNO, with MP2's correction to the basis limit and ωB97M-V's solvation. The separate reactants are the cluster alone, and the etchant with its waters, each at 1 mol/L but for water, which is pure. Every method's barrier is along the path whose top is the lowest found by ωB97M-V, though it may start from a minimum beside that path, and every method's highest free energy is on that same path, which needn't be the lowest by the other methods. These calculations missed their check against measurements. ωB97M-V's barriers are 13 kJ/mol (17%) off on average for molecules in water, and order 49 of 53 clearly different pairs rightly, but its differences are about as far off as the measured ones are large. Against films' etch rates it's 27 kJ/mol (30%) off for Si, Ge and their compounds, and 44 (54%) too low for metals' oxides. It orders only 24 of 35 clear pairs of films rightly, and wrongly makes nitride faster than silica in dilute HF, and Ge slower than Si in H₂O₂."], "members": [{"member": "SiH₃–SiH₃", "note": "Associative.", "ωB97M-V": 94.1, "PBE0-D3(BJ)": 102.7, "r²SCAN-D4": 96.3, "LC-ωPBE-D3(BJ)": 110.9, "CCSD(T)": 103.9, "ωB97M-V in C-PCM": 103.7}, {"member": "SiH₂(SiH₃)–SiH₃", "note": "Associative.", "ωB97M-V": 104.3, "PBE0-D3(BJ)": 111.0, "r²SCAN-D4": 105.5, "LC-ωPBE-D3(BJ)": 118.3, "ωB97M-V in C-PCM": 113.6}, {"member": "SiH(SiH₃)₂–SiH₃", "note": "Direct.", "ωB97M-V": 117.0, "PBE0-D3(BJ)": 128.0, "r²SCAN-D4": 123.0, "LC-ωPBE-D3(BJ)": 133.5, "ωB97M-V in C-PCM": 128.0}], "agreement": {"margin": 4.0, "all methods": {"on_each_member's_sign": {"agree": 3, "disagree": 0}, "on_each_pair's_order": {"agree": 3, "disagree": 0}}, "PBE0-D3(BJ) against ωB97M-V": {"on_each_member's_sign": {"agree": 3, "disagree": 0}, "on_each_pair's_order": {"agree": 3, "disagree": 0}, "mean_difference": 8.77, "mean_absolute_difference_as_percent_of_the_mean_size": 8.3, "mean_absolute_difference_in_changes_between_members_as_percent_of_their_mean_size": 18.8}, "r²SCAN-D4 against ωB97M-V": {"on_each_member's_sign": {"agree": 3, "disagree": 0}, "on_each_pair's_order": {"agree": 3, "disagree": 0}, "mean_difference": 3.13, "mean_absolute_difference_as_percent_of_the_mean_size": 3.0, "mean_absolute_difference_in_changes_between_members_as_percent_of_their_mean_size": 21.0}, "LC-ωPBE-D3(BJ) against ωB97M-V": {"on_each_member's_sign": {"agree": 3, "disagree": 0}, "on_each_pair's_order": {"agree": 3, "disagree": 0}, "mean_difference": 15.8, "mean_absolute_difference_as_percent_of_the_mean_size": 15.0, "mean_absolute_difference_in_changes_between_members_as_percent_of_their_mean_size": 12.2}, "ωB97M-V in C-PCM against ωB97M-V": {"on_each_member's_sign": {"agree": 3, "disagree": 0}, "on_each_pair's_order": {"agree": 3, "disagree": 0}, "mean_difference": 9.97, "mean_absolute_difference_as_percent_of_the_mean_size": 9.5, "mean_absolute_difference_in_changes_between_members_as_percent_of_their_mean_size": 7.4}}}, {"quantity": "the path's highest free energy above the separate reactants at 25 °C, in kJ/mol", "methods_and_checks": ["Each cluster is a free molecule, whose name gives the bond that breaks after a dash, or as atoms 1 and 2 of its SMILES, and one step's rate isn't a film's etch rate. The functionals' values are def2-TZVPD single points by PySCF 2.15.1, in SMD water unless another continuum is named, on B3LYP-D4's structures, which a learned potential proposed, and with B3LYP-D4's vibrations. Any CCSD(T) is Psi4 1.11's DLPNO, with MP2's correction to the basis limit and ωB97M-V's solvation. The separate reactants are the cluster alone, and the etchant with its waters, each at 1 mol/L but for water, which is pure. Every method's barrier is along the path whose top is the lowest found by ωB97M-V, though it may start from a minimum beside that path, and every method's highest free energy is on that same path, which needn't be the lowest by the other methods. These calculations missed their check against measurements. ωB97M-V's barriers are 13 kJ/mol (17%) off on average for molecules in water, and order 49 of 53 clearly different pairs rightly, but its differences are about as far off as the measured ones are large. Against films' etch rates it's 27 kJ/mol (30%) off for Si, Ge and their compounds, and 44 (54%) too low for metals' oxides. It orders only 24 of 35 clear pairs of films rightly, and wrongly makes nitride faster than silica in dilute HF, and Ge slower than Si in H₂O₂."], "members": [{"member": "SiH₃–SiH₃", "ωB97M-V": 94.1, "PBE0-D3(BJ)": 102.7, "r²SCAN-D4": 96.3, "LC-ωPBE-D3(BJ)": 110.9, "CCSD(T)": 103.9, "ωB97M-V in C-PCM": 103.7}, {"member": "SiH₂(SiH₃)–SiH₃", "ωB97M-V": 104.3, "PBE0-D3(BJ)": 111.0, "r²SCAN-D4": 105.5, "LC-ωPBE-D3(BJ)": 118.3, "ωB97M-V in C-PCM": 113.6}, {"member": "SiH(SiH₃)₂–SiH₃", "ωB97M-V": 117.0, "PBE0-D3(BJ)": 128.0, "r²SCAN-D4": 123.0, "LC-ωPBE-D3(BJ)": 133.5, "ωB97M-V in C-PCM": 128.0}], "agreement": {"margin": 4.0, "all methods": {"on_each_member's_sign": {"agree": 3, "disagree": 0}, "on_each_pair's_order": {"agree": 3, "disagree": 0}}, "PBE0-D3(BJ) against ωB97M-V": {"on_each_member's_sign": {"agree": 3, "disagree": 0}, "on_each_pair's_order": {"agree": 3, "disagree": 0}, "mean_difference": 8.77, "mean_absolute_difference_as_percent_of_the_mean_size": 8.3, "mean_absolute_difference_in_changes_between_members_as_percent_of_their_mean_size": 18.8}, "r²SCAN-D4 against ωB97M-V": {"on_each_member's_sign": {"agree": 3, "disagree": 0}, "on_each_pair's_order": {"agree": 3, "disagree": 0}, "mean_difference": 3.13, "mean_absolute_difference_as_percent_of_the_mean_size": 3.0, "mean_absolute_difference_in_changes_between_members_as_percent_of_their_mean_size": 21.0}, "LC-ωPBE-D3(BJ) against ωB97M-V": {"on_each_member's_sign": {"agree": 3, "disagree": 0}, "on_each_pair's_order": {"agree": 3, "disagree": 0}, "mean_difference": 15.8, "mean_absolute_difference_as_percent_of_the_mean_size": 15.0, "mean_absolute_difference_in_changes_between_members_as_percent_of_their_mean_size": 12.2}, "ωB97M-V in C-PCM against ωB97M-V": {"on_each_member's_sign": {"agree": 3, "disagree": 0}, "on_each_pair's_order": {"agree": 3, "disagree": 0}, "mean_difference": 9.97, "mean_absolute_difference_as_percent_of_the_mean_size": 9.5, "mean_absolute_difference_in_changes_between_members_as_percent_of_their_mean_size": 7.4}}}, {"quantity": "the free energy of the whole reaction with the neutral reagent, between separate molecules with no explicit water at 25 °C, in kJ/mol", "methods_and_checks": ["Each cluster is a free molecule, whose name gives the bond that breaks after a dash, or as atoms 1 and 2 of its SMILES, and one step's rate isn't a film's etch rate. The functionals' values are def2-TZVPD single points by PySCF 2.15.1, in SMD water unless another continuum is named, on B3LYP-D4's structures, which a learned potential proposed, and with B3LYP-D4's vibrations. Any CCSD(T) is Psi4 1.11's DLPNO, with MP2's correction to the basis limit and ωB97M-V's solvation. The separate reactants are the cluster alone, and the etchant with its waters, each at 1 mol/L but for water, which is pure.", "Against eight measured equilibria, ωB97M-V's net reactions are 28 kJ/mol (109%) too favourable for the four in which HF replaces a borate's OH, and 6 (47%) off on average for the rest.", "Against the NBS tables (Wagman et al., J. Phys. Chem. Ref. Data 11, Suppl. 2, 1982), ωB97M-V in SMD hydrates a lone HF 14 kJ/mol (43%) too weakly, and a water 4 kJ/mol (16%) too strongly, which by itself makes the side with HF too high."], "members": [{"member": "SiH₃–SiH₃", "ωB97M-V": -116.2, "PBE0-D3(BJ)": -93.1, "r²SCAN-D4": -108.8, "LC-ωPBE-D3(BJ)": -101.3, "CCSD(T)": -111.1, "ωB97M-V in C-PCM": -117.5}, {"member": "SiH₂(SiH₃)–SiH₃", "ωB97M-V": -104.9, "PBE0-D3(BJ)": -81.4, "r²SCAN-D4": -97.3, "LC-ωPBE-D3(BJ)": -89.7, "CCSD(T)": -98.3, "ωB97M-V in C-PCM": -106.2}, {"member": "SiH(SiH₃)₂–SiH₃", "ωB97M-V": -92.4, "PBE0-D3(BJ)": -68.5, "r²SCAN-D4": -85.0, "LC-ωPBE-D3(BJ)": -76.4, "CCSD(T)": -84.6, "ωB97M-V in C-PCM": -93.7}], "agreement": {"margin": 4.0, "all methods": {"on_each_member's_sign": {"agree": 3, "disagree": 0}, "on_each_pair's_order": {"agree": 3, "disagree": 0}}, "PBE0-D3(BJ) against ωB97M-V": {"on_each_member's_sign": {"agree": 3, "disagree": 0}, "on_each_pair's_order": {"agree": 3, "disagree": 0}, "mean_difference": 23.5, "mean_absolute_difference_as_percent_of_the_mean_size": 22.5, "mean_absolute_difference_in_changes_between_members_as_percent_of_their_mean_size": 3.4}, "r²SCAN-D4 against ωB97M-V": {"on_each_member's_sign": {"agree": 3, "disagree": 0}, "on_each_pair's_order": {"agree": 3, "disagree": 0}, "mean_difference": 7.47, "mean_absolute_difference_as_percent_of_the_mean_size": 7.1, "mean_absolute_difference_in_changes_between_members_as_percent_of_their_mean_size": 0.8}, "LC-ωPBE-D3(BJ) against ωB97M-V": {"on_each_member's_sign": {"agree": 3, "disagree": 0}, "on_each_pair's_order": {"agree": 3, "disagree": 0}, "mean_difference": 15.4, "mean_absolute_difference_as_percent_of_the_mean_size": 14.7, "mean_absolute_difference_in_changes_between_members_as_percent_of_their_mean_size": 4.6}, "CCSD(T) against ωB97M-V": {"on_each_member's_sign": {"agree": 3, "disagree": 0}, "on_each_pair's_order": {"agree": 3, "disagree": 0}, "mean_difference": 6.5, "mean_absolute_difference_as_percent_of_the_mean_size": 6.2, "mean_absolute_difference_in_changes_between_members_as_percent_of_their_mean_size": 11.3}, "ωB97M-V in C-PCM against ωB97M-V": {"on_each_member's_sign": {"agree": 3, "disagree": 0}, "on_each_pair's_order": {"agree": 3, "disagree": 0}, "mean_difference": -1.3, "mean_absolute_difference_as_percent_of_the_mean_size": 1.2, "mean_absolute_difference_in_changes_between_members_as_percent_of_their_mean_size": 0.0}}}]}